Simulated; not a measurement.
{"formula": "Nb2O5", "space_group": "P-1", "property": "effective masses", "method": {"name": "r²SCAN without spin–orbit coupling or phonons, as the bare bands' conductivity masses, averaged over each edge's carriers at 300 K", "program": "The DFT code and BoltzTraP2 26.3.1", "known_error": "We have no test on bands as narrow as its holes', whose masses depend strongly on the functional, and whose real carriers often hop as small polarons, while in our tests the electrons' masses of 12 semiconductors were 8% off HSE06's."}, "notes": ["A carrier's mass is the harmonic mean over directions.", "The distance to the next band is the least at one k-point, among the states within 0.1 eV of the edge.", "A density-of-states mass gives the effective density of states at 300 K, and can lie under the conductivity mass where a band isn't parabolic.", "Values are capped at 50 mₑ. A heavier mass is only rough, and the interpolation's noise can make it far too light.", "The calculated cell is nearly 2 copies of a smaller one. That folds the bands, so the next band can be the same one, brought from another wavevector.", "The remaining notes are on the crystal's structure and ground state.", "The gap in r²SCAN is typically 20 to 30% too narrow, by our tests."], "caution": "The crystal's structure or ground state is in some doubt; see the notes after the results.", "structure": {"cell": {"a": 7.657, "b": 11.3, "c": 11.412, "alpha": 88.01, "beta": 80.29, "gamma": 80.28}, "sites": [["Nb", "2i", 0.0787, 0.2078, 0.4395], ["Nb", "2i", 0.1426, 0.3186, 0.1158], ["Nb", "2i", 0.187, 0.4471, 0.8006], ["Nb", "2i", 0.1993, 0.8877, 0.3218], ["Nb", "2i", 0.2515, 0.9962, 0.9971], ["Nb", "2i", 0.2654, 0.4143, 0.5254], ["Nb", "2i", 0.3038, 0.1143, 0.6754], ["Nb", "2i", 0.3061, 0.5551, 0.2177], ["Nb", "2i", 0.3605, 0.672, 0.8936], ["Nb", "2i", 0.404, 0.791, 0.5643], ["O", "1a", 0, 0, 0], ["O", "1d", 0.5, 0, 0], ["O", "2i", 0.043, 0.3603, 0.5194], ["O", "2i", 0.0567, 0.1354, 0.6357], ["O", "2i", 0.0772, 0.5113, 0.1868], ["O", "2i", 0.0994, 0.2665, 0.2891], ["O", "2i", 0.1234, 0.6329, 0.8681], ["O", "2i", 0.1551, 0.0387, 0.3932], ["O", "2i", 0.1699, 0.3814, 0.9553], ["O", "2i", 0.1702, 0.8111, 0.5123], ["O", "2i", 0.1914, 0.1643, 0.0675], ["O", "2i", 0.2072, 0.5307, 0.6388], ["O", "2i", 0.2242, 0.9349, 0.1661], ["O", "2i", 0.2447, 0.3091, 0.7076], ["O", "2i", 0.2544, 0.7065, 0.2705], ["O", "2i", 0.2723, 0.0744, 0.8332], ["O", "2i", 0.2866, 0.4761, 0.3688], ["O", "2i", 0.3072, 0.834, 0.9343], ["O", "2i", 0.3273, 0.2068, 0.485], ["O", "2i", 0.3413, 0.609, 0.0431], ["O", "2i", 0.3676, 0.9644, 0.606], ["O", "2i", 0.3735, 0.3592, 0.1392], ["O", "2i", 0.3776, 0.7359, 0.7132], ["O", "2i", 0.4262, 0.492, 0.8108], ["O", "2i", 0.4458, 0.8583, 0.3605], ["O", "2i", 0.4821, 0.6384, 0.4833]], "relaxed_in": "r²SCAN", "starting_structure": "a calculated one from the Materials Project"}, "values": {"electron_mass_mₑ": 2.0, "electron_masses_by_direction_mₑ": {"along a": 0.77, "at 18° from [1−1−1]": 7.3, "at 13° from [01−1]": 10}, "electron_density_of_states_mass_mₑ": 3.9, "effective_density_of_conduction_states_at_300_K_per_cm3": 1.9e+20, "distance_to_the_next_conduction_band_eV": 0.0, "hole_mass_mₑ": 10, "hole_masses_by_direction_mₑ": {"at 4° from a": 4.3, "at 8° from the normal to the ac plane": 20, "at 8° from the normal to the ab plane": "over 50"}, "hole_density_of_states_mass_mₑ": 7.6, "effective_density_of_valence_states_at_300_K_per_cm3": 5.3e+20, "distance_to_the_next_valence_band_eV": 0.01}, "measured": ["Measured on Nb2O5 (α): electron mass 4 m_e (oxygen-deficient, n-type, Seebeck effect).", "Measured on Nb2O5 (phase not stated): electron mass 3 m_e (density-of-states)."], "ground_state": {"method": "r²SCAN", "program": "dft", "energy_above_hull_meV_per_atom": 10, "magnetic_order": "none"}, "notes_on_the_results": {"notes": ["Holes: 4.35 mₑ at 4° from a, 20.0 at 8° from the normal to the ac plane and 51 at 8° from the normal to the ab plane, with a harmonic mean of 10.0. Their density-of-states mass, with all bands and valleys, is 7.64 mₑ. At the edge's own wavevector, the next band lies 0.07 eV lower. Among the states within 0.1 eV of the edge, that vertical distance falls to about 0.01 eV.", "The remaining notes are on the crystal's structure and ground state.", "The crystal lies 10 meV per atom above another structure of this formula, a measured one (COD 1528678) in space group C2/c."]}, "run_times": {"this_property": ["r²SCAN single point with band energies, 6 runs (70 atoms, 12 k-points): from 31 s (bands at 31 k-points) to 5.8 min (bands at 320 k-points) on 16 vCPUs (AMD EPYC), summing to 18 min.", "BoltzTraP2, band interpolation and Boltzmann transport (70 atoms, 18 bands, 616 irreducible k-points): 26 s on 4 vCPUs (Intel Xeon).", "Together these used 4.9 vCPU-hours."]}}